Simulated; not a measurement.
{"formula": "BaPt2InSn", "space_group": "P2_1/m", "property": "surface energy and work function", "of": {"face": "(0 0 1)", "terminations": ["half a plane of Ba, with Pt at 1.29 Å beneath it as cut", "half a plane of Ba, with Sn at 1.41 Å beneath it as cut"]}, "method": {"name": "r²SCAN on a slab", "program": "dft", "known_error": "In our r²SCAN tests, work functions were 0.2 eV too low on average and up to 0.7 (37 faces of 16 crystals), and five elements' mean surface energies within 21% of measurement; compounds' are untested."}, "notes": ["The surface stress is rough: in our test on one face of a metal, it went from 0.8 to 1.9 N/m with the mesh and the thickness.", "The cut leaves half of one plane on each side, and a face that ends in a whole plane can have very different values.", "The cut breaks 17.4 Ba–Pt (3.19 to 3.92 Å), 8.7 Ba–In (3.57 to 3.67 Å), 8.7 Ba–Sn (3.59 to 3.77 Å) and 4.3 Pt–Sn (2.71 Å) bonds per nm², for the two new faces together.", "The slab's two sides differ, so its energy and stress are their means, and any pair of numbers is in the order of the terminations.", "The slab is bare and stoichiometric. A learned potential (PET-OMat) chose its cut and starting positions, from which r²SCAN relaxed it, with its middle held. A reconstruction may have been missed, and no other thickness was tried.", "The values leave out spin–orbit coupling."], "values": {"mean_surface_energy_J_per_m2": 0.85, "work_function_eV": [2.07, 1.92], "mean_tensile_surface_stress_averaged_over_directions_N_per_m": 0.5, "outer_atoms_move_out_from_slab_middle_A": [{"Ba": -0.17}, {"Ba": -0.19}]}, "structure": {"cell": {"a": 4.891, "b": 4.713, "c": 10.594, "beta": 92.58}, "sites": [["Ba", "2e", 0.2351, 0.25, 0.2447], ["Pt", "2e", 0.2695, 0.25, 0.633], ["Pt", "2e", 0.8202, 0.25, 0.0034], ["In", "2e", 0.756, 0.25, 0.502], ["Sn", "2e", 0.3058, 0.25, 0.8889]], "relaxed_in": "r²SCAN", "starting_structure": "a calculated one from the Open Quantum Materials Database", "slab": {"atoms": 20, "thickness_A": 10.6, "surface_cell": {"a": 6.79, "b": 6.79, "gamma": 87.9}}}, "ground_state": {"method": "r²SCAN", "program": "dft", "energy_above_hull_meV_per_atom": 0, "magnetic_order": "none"}, "notes_on_the_results": {"notes": ["Another cut of this face gives 0.9 J/m², as the mean of its two sides."]}, "run_times": {"this_property": ["The learned potential PET-OMat, first guess at the structure, which DFT may not use (10 atoms): 13 s on 4 vCPUs (AMD EPYC).", "The learned potential PET-OMat, screening and relaxations of candidate slabs, 4 runs (at most 112 atoms): from 31 s (1 face) to 4.0 min (15 faces) on 16 vCPUs, summing to 6.2 min.", "r²SCAN relaxation in a fixed cell, 5 runs (cell with vacuum): from 30 s (10 atoms, 64 k-points, 4 steps) to 2.2 min (30 atoms, 32 k-points, 6 steps) on 16 vCPUs, summing to 6.3 min.", "r²SCAN single point, 9 runs: from 29 s (20 atoms, 448 k-points) to 1.9 min (30 atoms, 72 k-points, cell with vacuum) on 16 vCPUs, summing to 11 min.", "Together these used 6.2 vCPU-hours.", "These runs were for 5 cuts of its faces together."]}}